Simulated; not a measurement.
{"formula": "AgZnCoF6", "space_group": "Cc", "property": "magnetic ground state among collinear orders", "method": {"name": "r²SCAN+U (U = 2.3 eV on Co)", "program": "dft", "known_error": "On oxides and halides with a U in our tests, it told rightly whether a magnet has a net moment or is an antiferromagnet in 158 of 184, missed measured ordered moments by 0.3 μB on average, and gave an order to 10 of 11 that really have none. Its competing phases and elements may have used any of our builds. Put on one zero, their energies agreed within 0.13 meV per atom in nine of ten, but about one magnetic run in fifty ended in another state."}, "notes": ["The moments are spins alone, and a site's is that within a sphere whose radius is about 0.4 of its atom's shortest bond.", "A label such as F3 counts that element's sites, in the structure's order.", "The crystal's structure is within 0.1 Å of space group P-31c.", "In our tests on five chlorides and bromides, the gap in r²SCAN with a U was up to 1.5 eV too narrow. We have tested no fluoride, whose gap may be several eV too narrow.", "With a U, an order of the d orbitals can distort a crystal far more than it really does."], "caution": "Some of these results are doubtful; see the notes after them.", "structure": {"cell": {"a": 5.291, "b": 9.178, "c": 9.91, "beta": 90.33}, "sites": [["Ag", "4a", 0, 0.0013, 0], ["Zn", "4a", 0.0037, 0.3358, 0.7499], ["Co", "4a", 0.001, 0.332, 0.25], ["F", "4a", 0.1289, 0.4933, 0.1416], ["F", "4a", 0.1734, 0.1866, 0.1451], ["F", "4a", 0.1965, 0.182, 0.6439], ["F", "4a", 0.3068, 0.3172, 0.3548], ["F", "4a", 0.3245, 0.3132, 0.8586], ["F", "4a", 0.3697, 0.0097, 0.8554]], "relaxed_in": "r²SCAN+U (U = 2.3 eV on Co)", "starting_structure": "a calculated one from the Alexandria database"}, "values": {"magnetic_order": "antiferromagnetic", "kind_of_order_is_decided_in_this_method": true, "net_moment_μB_per_formula_unit": 0.0, "site_moments_μB": {"Co": [3.09, -3.09], "F3": [0.1, -0.1], "F4": [0.1, -0.1], "F1": [0.08, -0.08], "F6": [0.1, -0.1], "F2": [0.1, -0.1], "F5": [0.08, -0.08]}, "list_of_orders": [{"order": "the ground state's order (spins opposed in 2/3 of the Co–Co pairs at 5.29 Å, all at 5.81 Å and half at 5.83 Å)", "energy_meV_per_magnetic_atom": -3.7}, {"order": "spins opposed in 2/3 of the Co–Co pairs at 5.29 Å, none at 5.81 Å and 3/4 at 5.83 Å", "energy_meV_per_magnetic_atom": -3.4}, {"order": "spins opposed in 2/3 of the Co–Co pairs at 5.29 Å, half at 5.81 Å and 3/4 at 5.83 Å", "energy_meV_per_magnetic_atom": -3.4}, {"order": "spins opposed in 2/3 of the Co–Co pairs at 5.29 Å, none at 5.81 Å and half at 5.83 Å", "energy_meV_per_magnetic_atom": -3.4}, {"order": "parallel spins", "energy_meV_per_magnetic_atom": 0}]}, "ground_state": {"method": "r²SCAN+U", "program": "dft", "energy_above_hull_meV_per_atom": 34}, "notes_on_the_results": {"notes": ["By their coarse meshes of k-points, the list's energies can be several meV off.", "The crystal's relaxation began in space group P-31c with 18 atoms in the primitive cell, and didn't keep that symmetry.", "Spins are opposed in 2/3 of the Co–Co pairs at 5.29 Å and in all at 5.80 Å. The spins form alternating (100) layers, 2.6 Å apart.", "This is the lowest state found from 13 collinear starts. The list's distances and energies, per Co, are from rougher runs with fewer k-points, on one structure close to the final one. With the two compared states relaxed and with the full k-points, this state lies 3.8 meV per Co below parallel spins. The list leaves out further states, from −3.2 up.", "The electrons with a U may settle in several states, and this is the lowest that a search found in this cell. The orbitals with a U have less symmetry than the starting structure, and the atoms were free to follow."]}}